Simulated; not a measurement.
{"formula": "CsPbCl3", "space_group": "Pnma", "property": "spin–orbit splittings at the band edges", "method": {"name": "r²SCAN with spin–orbit coupling", "program": "dft", "known_error": "In our tests on 11 semiconductors with no atom heavier than tellurium, r²SCAN's split-off energies were typically 5% under the measured ones (in Carrier and Wei, arXiv:cond-mat/0403409), while its gaps are usually too narrow, and its spin splittings have had only one test against measurement (Sakano et al., arXiv:1205.3005)."}, "notes": ["The bands, and so the gap, were made self-consistent with spin–orbit coupling, with no atom moved.", "The crystal has an inversion, which with time reversal keeps every level twofold, so no band's spins are split.", "The remaining notes are on the crystal's structure and ground state.", "Without spin–orbit coupling, the gap in r²SCAN+rVV10 of a halide of Tl or Pb is typically about 10% too narrow.", "With spin–orbit coupling a gap in r²SCAN+rVV10 is usually too narrow, so it needn't be nearer the real one than the gap without."], "values": {"r²SCAN_gap_without_the_coupling_eV": 2.77, "r²SCAN_gap_with_the_coupling_eV": 1.61, "valence_top_at": "Γ", "conduction_bottom_at": "Γ", "valence_spin_splitting_meV": 0, "valence_spin_splitting_coefficient_α_eV_Å": 0, "conduction_spin_splitting_meV": 0, "conduction_spin_splitting_coefficient_α_eV_Å": 0}, "structure": {"cell": {"a": 8.013, "b": 11.23, "c": 7.682}, "sites": [["Cs", "4c", 0.0592, 0.25, 0.4824], ["Pb", "4a", 0, 0, 0], ["Cl", "4c", 0.4925, 0.25, 0.5655], ["Cl", "8d", 0.2011, 0.5343, 0.6971]], "relaxed_in": "r²SCAN+rVV10", "starting_structure": "a calculated one from the Open Quantum Materials Database"}, "ground_state": {"method": "r²SCAN+rVV10", "program": "dft", "energy_above_hull_meV_per_atom": 10, "magnetic_order": "none"}, "notes_on_the_results": {"notes": ["Without the coupling, neither edge is a threefold level that lies clear of the other bands, so no split-off energy is given."]}, "run_times": {"this_property": ["r²SCAN single point (20 atoms, 18 k-points): 17 s on 4 vCPUs (AMD EPYC).", "r²SCAN single point (20 atoms, 72 k-points): 11 s on 16 vCPUs (AMD EPYC).", "r²SCAN single point with band energies (20 atoms, 18 k-points, bands at 60 k-points): 19 s on 16 vCPUs (AMD EPYC).", "r²SCAN single point with band energies, 3 runs (20 atoms, 18 k-points): from 20 s to 22 s (both of those: bands at 8 k-points) on 4 vCPUs (AMD EPYC), summing to 64 s.", "r²SCAN+SOC single point with band energies (20 atoms, 18 k-points, with a search for the band edges over many further k-points): 24 s on 16 vCPUs (AMD EPYC).", "Together these used 20 vCPU-minutes."]}}